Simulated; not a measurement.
{"formula": "Rh5Pt4", "space_group": "I4/mmm", "property": "relaxed structure and formation energy", "method": {"name": "r²SCAN", "program": "dft", "known_error": "On alloys and other crystals with few anions or none in our tests, it missed measured formation enthalpies by 0.05 eV per atom and volumes by 1.5% on average. Its competing phases and elements may have used any of our builds. Put on one zero, their energies agreed within 0.13 meV per atom in nine of ten, but about one magnetic run in fifty ended in another state."}, "notes": ["A learned potential took the relaxation's first steps, and DFT finished it. No distortion of lower symmetry was looked for, except any that an order of spins or orbitals brings, so the crystal may be unstable against one.", "The values with spin–orbit coupling rest on a further run, with no atom moved. All the others leave it out.", "The hull is built from a list of measured and predicted phases of these elements, in the same method. Most of those were relaxed by a learned potential and then loosely by DFT, which in a few left the potential's cell as it was.", "In our tests the cohesive energies of 22 transition metals missed by 0.4 eV per atom on average, and a compound carries its elements' errors in proportion.", "The states at the Fermi level are averaged over about 0.1 eV.", "A label such as Rh1 counts that element's sites, in the structure's order.", "The formation energy is relative to fcc Rh and fcc Pt.", "Our list of phases has no other structure of this formula, so none was compared."], "values": {"formation_energy_eV_per_atom": -0.023, "energy_above_hull_meV_per_atom": 5, "cohesive_energy_eV_per_atom": 5.57, "band_gap_eV": 0.0, "states_at_fermi_level_per_eV_per_atom": 1.6, "unenhanced_sommerfeld_coefficient_mJ_per_K2_per_mol_of_atoms": 3.78, "density_g_per_cm3": 16.58, "volume_Å3_per_atom": 14.41, "magnetic_order": "none", "formation_energy_with_spin_orbit_eV_per_atom": -0.025, "band_gap_with_spin_orbit_eV": 0.0, "states_at_fermi_level_with_spin_orbit_per_eV_per_atom": 1.52, "dimensions_of_bonding": 3, "is_polar": false, "nearest_neighbours_Å": {"Rh–Rh": 2.66, "Rh–Pt": 2.73}, "neighbours": {"Rh1": "8 Pt at 2.73 Å and 4 Rh at 2.77 Å [cuboctahedron]", "Rh2": "6 Rh (1 at 2.66, 4 at 2.69 and 1 at 2.77 Å) and 6 Pt (2 at 2.73 and 4 at 2.75 Å) [cuboctahedron]", "Pt": "8 Rh (4 at 2.73 and 4 at 2.75 Å) and 4 Pt at 2.73 Å [cuboctahedron]"}, "lowest_mixture_of_other_formulas": [{"formula": "RhPt", "space_group": "I4_1/amd", "share_of_atoms": 0.778, "formation_energy_eV_per_atom": -0.029, "structure_is_from": "Alexandria"}, {"formula": "Rh3Pt", "space_group": "I4/mmm", "share_of_atoms": 0.222, "formation_energy_eV_per_atom": -0.023, "structure_is_from": "the Materials Project"}], "energy_above_that_mixture_meV_per_atom": 5}, "structure": {"cell": {"a": 8.202, "c": 3.856}, "sites": [["Rh", "2a", 0, 0, 0], ["Rh", "8i", 0.3378, 0, 0], ["Pt", "8h", 0.3333, 0.3333, 0]], "relaxed_in": "r²SCAN", "before_relaxation": {"source": "a calculated one from the Alexandria database", "space_group": "I4/mmm", "cell": {"a": 8.279, "c": 3.893}, "sites": [["Rh", "2a", 0, 0, 0], ["Rh", "8i", 0.3369, 0, 0], ["Pt", "8h", 0.3332, 0.3332, 0]]}}, "notes_on_the_results": {"notes": ["The relaxed crystal is itself among the listed phases, one from Alexandria.", "No lower state came from starting with parallel or opposed spins."]}, "run_times": {"relaxation_and_ground_state": ["The learned potential PET-MAD, first guess at the structure, which DFT may not use (9 atoms): 13 s on 4 vCPUs (AMD EPYC).", "r²SCAN single point, 17 runs: from 9 s (9 atoms, 320 k-points, light settings) to 44 s (9 atoms, 320 k-points, spin-polarised, light settings) on 4 vCPUs (AMD EPYC), summing to 7.0 min.", "r²SCAN single point (9 atoms, 320 k-points, spin-polarised, light settings): 19 s on 16 vCPUs (AMD EPYC).", "r²SCAN relaxation (9 atoms, 320 k-points, 4 steps): 17 s on 4 vCPUs (AMD EPYC).", "r²SCAN single point with band energies (9 atoms, 320 k-points, bands at 159 k-points): 30 s on 4 vCPUs (AMD EPYC).", "r²SCAN single point with density of states (9 atoms, 192 k-points, 1,536-point k-mesh for the density of states): 20 s on 4 vCPUs (AMD EPYC).", "r²SCAN+SOC single point with density of states (9 atoms, 192 k-points, 1,536-point k-mesh for the density of states): 23 s on 16 vCPUs (AMD EPYC).", "Together these used 45 vCPU-minutes."]}}